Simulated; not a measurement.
{"formula": "YCuGe", "space_group": "P6_3/mmc", "property": "plasma frequency and Fermi velocity", "method": {"name": "r²SCAN", "program": "The DFT code and BoltzTraP2 26.3.1", "known_error": "In our tests on 28 metals, its plasma frequencies missed the measured ones by 13% in the median and were mostly too high, most of all in the magnets Fe and FeSn, at 1.7 and 2.6 times the measured."}, "notes": ["BoltzTraP2 interpolated the bands from 2392 irreducible k-points. The sums over the Fermi surface are at 300 K, without spin–orbit coupling. The plasma frequency is Drude's, unscreened. All electrons are taken to have one mean free path λ, which isn't calculated. Correlations that make electrons heavier are left out."], "caution": "The crystal's structure or ground state is in some doubt; see the notes after the results.", "values": {"plasma_frequency_eV": 2.65, "rms_fermi_velocity_1e5_m_per_s": 3.89, "resistivity_times_mean_free_path_1e-16_ohm_m2": 34.7, "lowest_plasma_frequency_eV": 1.75, "highest_plasma_frequency_eV": 3.0, "resistivity_times_mean_free_path_along_best_axis_1e-16_ohm_m2": 28.1, "resistivity_times_mean_free_path_along_worst_axis_1e-16_ohm_m2": 64.7}, "structure": {"cell": {"a": 4.181, "c": 7.581}, "sites": [["Y", "2a", 0, 0, 0], ["Cu", "2c", "1/3", "2/3", 0.25], ["Ge", "2d", "1/3", "2/3", 0.75]], "relaxed_in": "r²SCAN", "starting_structure": "a calculated one from the Open Quantum Materials Database"}, "ground_state": {"method": "r²SCAN", "program": "dft", "energy_above_hull_meV_per_atom": 0, "magnetic_order": "none"}, "notes_on_the_results": {"notes": ["The plasma frequency is 3.00 eV in the ab plane and 1.75 along c, with a root mean square of 2.65. On their own k-mesh, these sums have 0.34 states per eV and atom at the Fermi level.", "The resistivity times λ is 28.1 × 10⁻¹⁶ Ω m² in the ab plane and 64.7 along c, with a harmonic mean of 34.7.", "The remaining notes are on the crystal's structure and ground state.", "The crystal's relaxation began in space group Pnma with 12 atoms in the primitive cell, and ended within 0.03 Å of the higher symmetry of space group P6_3/mmc.", "Learned potentials relaxed some other structures of this formula and put them higher, and DFT didn't calculate them, so one may still be lower."]}, "run_times": {"this_property": ["r²SCAN single point with band energies, 2 runs (6 atoms, 600 k-points): 16 s (bands at 64 k-points) and 23 s (bands at 150 k-points) on 4 vCPUs (Intel Xeon).", "r²SCAN single point with band energies, 8 runs (6 atoms, 600 k-points): from 7 s (bands at 320 k-points) to 24 s (bands at 1,196 k-points) on 16 vCPUs (Intel Xeon), summing to 1.8 min.", "BoltzTraP2, band interpolation and Boltzmann transport, 5 runs (6 atoms, 6 bands): from 6 s (364 irreducible k-points) to 46 s (2,392 irreducible k-points) on 4 vCPUs (Intel Xeon), summing to 84 s.", "Together these used 36 vCPU-minutes."]}}